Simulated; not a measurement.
{"formula": "CrVMo2O6", "space_group": "R3", "property": "refractive index and optical absorption", "method": {"name": "r²SCAN+U by independent particles, moved to HSE06's gap, without excitons, local fields, phonons or spin–orbit coupling", "program": "our DFT code", "known_error": "We have no test on magnets, and in our tests on 54 other crystals with direct gaps over 1.2 eV, it missed the refractive index measured below the gap by 3% on average."}, "notes": ["In a magnet one shift for all transitions is crude, and those within an ion's own shell, which colour many such crystals, are missing.", "The onsets share the error of HSE06's gap. In our tests on 44 magnetic insulators of 3d metals, HSE06 missed the measured gap, mostly an edge of absorption, by 0.7 eV on average, and was usually too wide.", "The remaining notes are on the crystal's structure and ground state.", "In r²SCAN+U, our DFT code puts Mo₂O₃, of which our lists have no measured sample, 0.2 eV per Mo below a mixture of Mo and MoO₂, with the metal at its fitted energy. VASP, whose U acts on other orbitals, puts it 0.1 eV above. So the energy of a reaction in which trivalent Mo changes its valence is unsure by a few tenths of an eV per Mo, which can bear on the energy above the hull.", "The gap in r²SCAN+U may be too narrow, but a U on Mo or W can also open a gap in a crystal that is really a metal.", "r²SCAN+U can choose the wrong magnetic order, or give one to a crystal that really has none."], "caution": "Some of these results are doubtful; see the notes after them.", "structure": {"cell": {"a": 5.167, "c": 14.234}, "sites": [["Cr", "3a", 0, 0, 0], ["V", "3a", 0, 0, 0.4971], ["Mo", "3a", 0, 0, 0.1941], ["Mo", "3a", 0, 0, 0.6923], ["O", "9b", 0.0112, 0.3705, 0.2615], ["O", "9b", 0.0219, 0.7051, 0.0935]], "relaxed_in": "r²SCAN+U (U = 1 eV on Cr, 1 eV on V and 2.7 eV on Mo)", "starting_structure": "a calculated one from the Alexandria database"}, "values": {"refractive_index_at_long_wavelengths": 2.43, "electronic_permittivity": 5.92, "refractive_index_at_589_nm": 2.76, "refractive_index_at_589_nm_by_polarisation": {"across c": 2.63, "along c": 3.0}, "birefringence_at_long_wavelengths": 0.118, "birefringence_at_589_nm": 0.369, "abbe_number": null, "onset_of_direct_absorption_at_1_per_μm_eV": 2.07, "onset_above_band_gap_eV": 0.01, "onset_of_direct_absorption_at_10_per_μm_eV": 2.51, "direct_absorption_at_589_nm_per_μm": 3.0, "efficiency_of_an_ideal_solar_cell_0.5_μm_thick_by_direct_absorption_percent": 20.5}, "ground_state": {"method": "r²SCAN+U", "program": "our DFT code", "energy_above_hull_meV_per_atom": 29, "magnetic_order": "antiferromagnetic", "kind_of_order_is_decided_in_this_method": false}, "notes_on_the_results": {"notes": ["Every transition is moved up by 0.54 eV, which makes the least direct gap 2.06 eV, as in HSE06. That is also its band gap.", "The transition across r²SCAN+U's least direct gap is weak: its Kane energy 2|p|²/m is 0.01 eV, as a mean over polarisations (0.02 across c and 0.00 along c). No transition at that point up to 3.0 eV higher has a mean Kane energy of 1 eV.", "The polarisations' onsets lie close together: their spread, from where one reaches 1 per μm to where all do, is 0.01 eV.", "Up to 9 eV, the mean ε₂, smoothed, has peaks of 2.4 at 2.6 eV, 2.5 at 3.2 eV and 4.0 at 4.8 eV.", "Light of 589 nm lies above the direct gap, so the index there is the real part of a complex one, which we haven't tested and which can change fast with the wavelength. The mean index rises by 0.2799 from 656 to 486 nm, for an Abbe number of 6.2, which doesn't count, since the crystal absorbs at or near those wavelengths.", "Sunlight (AM1.5G) offers 13.5 mA/cm² above the band gap of 2.05 eV, of which a film 500 nm thick on a mirror, with no reflection at its front, absorbs 12.7. With only the radiative loss of a perfect absorber with that gap, a film's efficiency would be 20.5%.", "HSE06 can hold up moments and open a false gap in a compound of a 4d or 5d metal that is really a metal, as many ruthenates and molybdates are.", "The remaining notes are on the crystal's structure and ground state.", "The magnetic order is undecided, since the lowest states are too close to rank with confidence."]}, "run_times": {"this_property": ["Our DFT code, HSE06 single point with band energies (20 atoms, 32 k-points, bands at 4 k-points, spin-polarised): 82 s on 16 vCPUs (AMD EPYC).", "Our DFT code, r²SCAN+U single point with independent-particle optics, 2 runs (20 atoms, 196 k-points, spin-polarised): 56 s (1 k-point for the optics, 68 empty bands) and 21 min (92 empty bands) on 16 vCPUs (AMD EPYC).", "Together these used 6.2 vCPU-hours."]}}